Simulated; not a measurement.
{"formula": "HfSnMoO6", "space_group": "P4_2nm", "property": "dielectric response", "method": {"name": "r²SCAN finite displacements for the vibrations and the Born charges, by forces and Berry phases, and HSE06 perturbation theory for the electronic permittivity, at 0 K, in its magnetic order", "program": "dft", "known_error": "In our tests of this method on magnetic insulators in which HSE06 gave a value, most of them with a U, the electronic permittivity was typically 5% from the measured one (12 crystals, whose mean errors reached 10%), and the static one typically 7% (15, many measured at room temperature, whose mean errors reached 21%), but no tested crystal had a moment on a 4d or 5d metal."}, "notes": ["Perturbation theory here doesn't take r²SCAN with spin, so the electronic permittivity is HSE06's, on the same structure.", "The indices and the reflectance, at normal incidence, hold well below the gap and above the vibrations, and the polarisability is by Clausius and Mossotti's relation. A single permittivity is a mean over directions, and the single index and the reflectance follow from the mean electronic permittivity. The principal indices are listed lowest first, and the birefringence is their spread.", "Tensors have x along a and y in the plane of a and b, and a Born tensor is that of the atom at its site's listed position, with a row for each direction of the field. An element's sites are numbered in the structure's order.", "The listed frequencies are harmonic, at Γ and transverse, with each degenerate set given once, and a negative one is imaginary. Stability away from Γ wasn't calculated.", "The values leave out spin–orbit coupling.", "The remaining notes are on the crystal's structure and ground state.", "r²SCAN can choose the wrong magnetic order, or give one to a crystal that really has none."], "caution": "Some of these results are doubtful; see the notes after them.", "structure": {"cell": {"a": 4.765, "c": 9.585}, "sites": [["Hf", "2a", 0, 0, 0], ["Sn", "2a", 0, 0, 0.3367], ["Mo", "2a", 0, 0, 0.6702], ["O", "4c", 0.1929, 0.1929, 0.5058], ["O", "4c", 0.1963, 0.1963, 0.8353], ["O", "4c", 0.2019, 0.2019, 0.1706]], "relaxed_in": "r²SCAN", "starting_structure": "a calculated one from the Alexandria database"}, "values": {"static_permittivity": null, "electronic_permittivity": 4.77, "ionic_permittivity": null, "refractive_index": 2.18, "principal_refractive_indices": [2.144, 2.144, 2.259], "birefringence": 0.115, "reflectance_below_the_gap": 0.138, "electronic_polarisability_Å3_per_formula_unit": 14.5, "static_permittivity_tensor": null, "electronic_permittivity_tensor": [[4.6, 0, 0], [0, 4.6, 0], [0, 0, 5.1]], "born_charges_e": [{"site": "Hf", "mean": 6.2, "tensor": [[6.09, -0.69, 0], [-0.69, 6.09, 0], [0, 0, 6.42]]}, {"site": "Sn", "mean": 4.41, "tensor": [[4.31, -0.28, 0], [-0.28, 4.31, 0], [0, 0, 4.61]]}, {"site": "Mo", "mean": 5.1, "tensor": [[5.05, -1.11, 0], [-1.11, 5.05, 0], [0, 0, 5.21]]}, {"site": "O1", "mean": -2.73, "tensor": [[-2.77, -1.49, 0.89], [-1.49, -2.77, 0.89], [0.29, 0.29, -2.64]]}, {"site": "O2", "mean": -2.38, "tensor": [[-1.95, -0.63, 0.35], [-0.63, -1.95, 0.35], [-0.39, -0.39, -3.23]]}, {"site": "O3", "mean": -2.75, "tensor": [[-3.0, -1.5, -0.18], [-1.5, -3.0, -0.18], [-0.32, -0.32, -2.26]]}], "infrared_active_frequencies_cm-1": [-434, 85, 127, 181, 214, 222, 258, 277, 287, 289, 293, 383, 413, 442, 470, 489, 499, 552, 605, 614, 680, 746], "permittivity_that_each_adds": null, "other_optical_frequencies_cm-1": [130, 131, 211, 213, 237, 258, 341, 345, 388, 475, 545, 596, 621, 657, 770], "highest_polar_longitudinal_frequency_cm-1": 765}, "ground_state": {"method": "r²SCAN", "program": "dft", "energy_above_hull_meV_per_atom": 97, "magnetic_order": "antiferromagnetic"}, "notes_on_the_results": {"notes": ["The static permittivity is too unsure to count as a result. A vibration at Γ is imaginary, at 434i cm⁻¹, so in r²SCAN the crystal would distort, unless zero-point motion or heat holds it. The ions' response holds only at a minimum. Moving the atoms along the vibration at 434i cm⁻¹ would lower the space group to Cm or Pc, or further, depending on how its components are combined. From the electrons and the real vibrations alone, the static permittivity would be 19.3 in the plane of a and b and 17.9 along c, with a mean of 18.8. That leaves out a polar vibration that came out imaginary or at zero, so a real crystal's value may be far higher for a field along that vibration's dipole.", "The lowest optical vibration's kinetic energy is 94% O, and the highest one's 99% O.", "By site, the lowest vibration's kinetic energy is 48% O1 and 41% O2.", "Where the gap without exact exchange is narrow or closed, as it is here, HSE06's electronic permittivity can be far off.", "For comparison, the crystal was relaxed again and calculated wholly in PBEsol, with a U of 4.38 eV on Mo. Its volume there is the same. Its gap on the k-mesh is then 1.66 eV. That gives a mean electronic permittivity of 5.38 and no firm static one, with the lowest vibration at 359i cm⁻¹. That relaxation, and any run in PBEsol with phonons or Berry phases, count in this record's times, but not in its values.", "The remaining notes are on the crystal's structure and ground state.", "Without a U, the gap in r²SCAN of a compound with moments on an open d shell can be several times too narrow."]}, "run_times": {"this_property": ["r²SCAN finite-difference Γ-point phonons with their ground state (36 atoms, 100 k-points, spin-polarised): 49 min on 16 vCPUs (Intel Xeon).", "r²SCAN single point with Berry-phase polarisation, 22 runs (36 atoms, 6×6×6 k-mesh, spin-polarised): 46 s to 12 min each on 16 vCPUs, summing to 1.9 h.", "HSE06 single point (36 atoms, 32 k-points, spin-polarised): 3.5 min on 16 vCPUs (Intel Xeon).", "HSE06 DFPT permittivity and Born charges with their ground state (36 atoms, 32 k-points, further k-points of its own for the field's response, spin-polarised): 27 min on 32 vCPUs (Intel Xeon).", "PBEsol+U single point, 2 runs (36 atoms, 32 k-points, spin-polarised): 31 to 42 s each on 4 vCPUs (AMD EPYC).", "PBEsol+U single point (36 atoms, 100 k-points, spin-polarised): 19 s on 16 vCPUs (AMD EPYC).", "PBEsol+U search for the lowest filling of the orbitals (36 atoms, 9 k-points, spin-polarised, light settings): 2.8 min on 4 vCPUs (AMD EPYC).", "PBEsol+U relaxation (36 atoms, 32 k-points, spin-polarised, 5 steps): 19 s on 16 vCPUs (AMD EPYC).", "PBEsol+U single point with band energies, 2 runs (36 atoms, 100 k-points, spin-polarised): 40 s (bands at 21 k-points) and 85 s (bands at 41 k-points) on 16 vCPUs (AMD EPYC).", "PBEsol+U DFPT Γ-point phonons, permittivity and Born charges with their ground state (36 atoms, 32 k-points, 64-point k-mesh for the field's response in a reduced basis, spin-polarised): 3.4 h on 16 vCPUs (Intel Xeon).", "Together these used 113 vCPU-hours."]}}